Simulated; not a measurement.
{"formula": "BaMgP2O7", "space_group": "P2_1/c", "property": "effective masses", "method": {"name": "r²SCAN without spin–orbit coupling or phonons, as the bare bands' conductivity masses, averaged over each edge's carriers at 300 K", "program": "The DFT code and BoltzTraP2 26.3.1", "known_error": "We have no test on bands as narrow as its holes', whose masses depend strongly on the functional, and whose real carriers often hop as small polarons, while in our tests the electrons' masses of 12 semiconductors were 8% off HSE06's."}, "notes": ["A carrier's mass is the harmonic mean over directions.", "The distance to the next band is the least at one k-point, among the states within 0.1 eV of the edge.", "A density-of-states mass gives the effective density of states at 300 K, and can lie under the conductivity mass where a band isn't parabolic.", "Values are capped at 50 mₑ. A heavier mass is only rough, and the interpolation's noise can make it far too light.", "The remaining notes are on the crystal's structure and ground state.", "The gap in r²SCAN is typically 20 to 30% too narrow, by our tests."], "values": {"electron_mass_mₑ": 0.53, "electron_masses_by_direction_mₑ": {"at 8° from the normal to the ab plane": 0.47, "at 8° from a": 0.55, "along b": 0.56}, "electron_density_of_states_mass_mₑ": 0.52, "effective_density_of_conduction_states_at_300_K_per_cm3": 9.4e+18, "conduction_bottom_at": "Γ", "distance_to_the_next_conduction_band_eV": 0.92, "hole_mass_mₑ": 16, "hole_masses_by_direction_mₑ": {"along a": 6.8, "along b": 30, "normal to the ab plane": "over 50"}, "hole_density_of_states_mass_mₑ": 11, "effective_density_of_valence_states_at_300_K_per_cm3": 9.5e+20, "valence_top_at": "Γ", "distance_to_the_next_valence_band_eV": 0.0}, "structure": {"cell": {"a": 5.494, "b": 8.567, "c": 13.722, "beta": 112.14}, "sites": [["Ba", "4e", 0.0569, 0.3737, 0.2967], ["Mg", "4e", 0.3339, 0.1643, 0.1243], ["P", "4e", 0.3047, 0.6848, 0.5182], ["P", "4e", 0.3978, 0.5615, 0.1683], ["O", "4e", 0.0664, 0.655, 0.4189], ["O", "4e", 0.2543, 0.6423, 0.0554], ["O", "4e", 0.2934, 0.6353, 0.2471], ["O", "4e", 0.3094, 0.0978, 0.2917], ["O", "4e", 0.3266, 0.5774, 0.6095], ["O", "4e", 0.3244, 0.1084, 0.6531], ["O", "4e", 0.4385, 0.1888, 0.9997]], "relaxed_in": "r²SCAN", "starting_structure": "a measured one from the Crystallography Open Database"}, "ground_state": {"method": "r²SCAN", "program": "dft", "energy_above_hull_meV_per_atom": 0, "magnetic_order": "none"}, "notes_on_the_results": {"notes": ["Holes, whose edge lies at Γ: 6.79 mₑ along a, 29.5 along b and 82 normal to the ab plane, with a harmonic mean of 15.5. Their density-of-states mass, with all bands and valleys, is 11.3 mₑ. At the edge's own wavevector, the next band lies 0.03 eV lower. Among the states within 0.1 eV of the edge, that vertical distance falls to zero."]}, "run_times": {"this_property": ["r²SCAN single point with band energies, 6 runs (44 atoms, 20 k-points): from 12 s (bands at 12 k-points) to 79 s (bands at 320 k-points) on 16 vCPUs (AMD EPYC), summing to 4.6 min.", "BoltzTraP2, band interpolation and Boltzmann transport (44 atoms, 12 bands, 320 irreducible k-points): 12 s on 4 vCPUs (Intel Xeon).", "Together these used 74 vCPU-minutes."]}}